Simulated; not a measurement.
{"formula": "Ca4CuAu3", "space_group": "Pmm2", "property": "plasma frequency and Fermi velocity", "method": {"name": "r²SCAN", "program": "The DFT code and BoltzTraP2 26.3.1", "known_error": "In our tests on 28 metals, its plasma frequencies missed the measured ones by 13% in the median and were mostly too high, most of all in the magnets Fe and FeSn, at 1.7 and 2.6 times the measured."}, "notes": ["BoltzTraP2 interpolated the bands from 1224 irreducible k-points. The sums over the Fermi surface are at 300 K, without spin–orbit coupling. The plasma frequency is Drude's, unscreened. All electrons are taken to have one mean free path λ, which isn't calculated. Correlations that make electrons heavier are left out."], "values": {"plasma_frequency_eV": 4.48, "rms_fermi_velocity_1e5_m_per_s": 5.69, "resistivity_times_mean_free_path_1e-16_ohm_m2": 15.8, "lowest_plasma_frequency_eV": 3.76, "highest_plasma_frequency_eV": 5.47, "resistivity_times_mean_free_path_along_best_axis_1e-16_ohm_m2": 11.1, "resistivity_times_mean_free_path_along_worst_axis_1e-16_ohm_m2": 20.7}, "structure": {"cell": {"a": 4.061, "b": 4.485, "c": 10.937}, "sites": [["Ca", "1a", 0, 0, 0], ["Ca", "1b", 0, 0.5, 0.285], ["Ca", "1c", 0.5, 0, 0.5024], ["Ca", "1d", 0.5, 0.5, 0.7817], ["Cu", "1a", 0, 0, 0.7059], ["Au", "1b", 0, 0.5, 0.576], ["Au", "1c", 0.5, 0, 0.2232], ["Au", "1d", 0.5, 0.5, 0.0601]], "relaxed_in": "r²SCAN", "starting_structure": "a calculated one from the Alexandria database"}, "ground_state": {"method": "r²SCAN", "program": "dft", "energy_above_hull_meV_per_atom": 22, "magnetic_order": "none"}, "notes_on_the_results": {"notes": ["The plasma frequency is 5.47 eV along b, 4.03 along a and 3.76 along c, with a root mean square of 4.48. On their own k-mesh, these sums have 0.59 states per eV and atom at the Fermi level.", "The resistivity times λ is 11.1 × 10⁻¹⁶ Ω m² along b, 19.2 along a and 20.7 along c, with a harmonic mean of 15.8."]}, "run_times": {"this_property": ["r²SCAN single point with band energies (8 atoms, 240 k-points, bands at 72 k-points): 37 s on 4 vCPUs (AMD EPYC).", "r²SCAN single point with band energies, 6 runs (8 atoms, 240 k-points): from 14 s (bands at 195 k-points) to 42 s (bands at 1,224 k-points) on 16 vCPUs (AMD EPYC), summing to 2.2 min.", "BoltzTraP2, band interpolation and Boltzmann transport, 4 runs (8 atoms): from 6 s (6 bands, 195 irreducible k-points) to 14 s (8 bands, 1,224 irreducible k-points) on 4 vCPUs (AMD EPYC), summing to 41 s.", "Together these used 40 vCPU-minutes."]}}